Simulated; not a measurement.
{"formula": "YAl3C3", "space_group": "P6_3/mmc", "property": "shifts of the vibrations at Γ with pressure", "method": {"name": "harmonic modes at Γ, from force constants by perturbation theory in r²SCAN, in cells with 1% less and more volume, with the shape and atoms relaxed", "program": "The DFT code, with our own scripts for the modes and their slopes", "known_error": "In our tests on 14 insulators without moments, half of 62 measured slopes, all under 10 cm⁻¹ per GPa, were met within 0.4, and nine in ten within 1.1."}, "notes": ["A Grüneisen parameter is −d ln ν/d ln V, and a slope is that times the frequency over the bulk modulus, both at zero pressure and 0 K.", "Under 50 cm⁻¹ neither a Grüneisen parameter nor a slope counts as a value, since a small error in the forces can change them much.", "In our tests, two codes' Grüneisen parameters differed by up to 0.15 for lines above 170 cm⁻¹, and mostly by up to 0.4 for those from 90 to 150, and none under 90 was compared. For a line near 90 cm⁻¹ that pressure softens fast, they were −5.9 and −4.4.", "Polar modes are taken at their transverse frequencies.", "The remaining notes are on the crystal's structure and ground state.", "In an intermetallic compound, boride, carbide or silicide of a transition metal, the gap in r²SCAN can be too wide as well as too narrow."], "caution": "Some of these results are doubtful; see the notes after them.", "structure": {"cell": {"a": 3.421, "c": 17.275}, "sites": [["Y", "2a", 0, 0, 0], ["Al", "2c", "1/3", "2/3", 0.25], ["Al", "4f", "1/3", "2/3", 0.6342], ["C", "2d", "1/3", "2/3", 0.75], ["C", "4f", "1/3", "2/3", 0.0935]], "relaxed_in": "r²SCAN", "starting_structure": "a calculated one from the Materials Project"}, "values": {"highest_mode_slope_cm-1_per_GPa": 6.9, "highest_mode_gruneisen_parameter": 1.34, "least_gruneisen_parameter_of_modes_from_50_cm-1": 0.86, "modes": [{"frequency_cm-1": 28, "symmetry": "A2u", "allowed_in": "infrared", "gruneisen_parameter": null, "slope_cm-1_per_GPa": null, "kinetic_energy_and_motion": "Al 66%, C 34%"}, {"frequency_cm-1": 93, "symmetry": "E2u", "allowed_in": "neither Raman nor infrared", "gruneisen_parameter": 1.1, "slope_cm-1_per_GPa": 0.6, "kinetic_energy_and_motion": "Y 83%"}, {"frequency_cm-1": 133, "symmetry": "E2g", "allowed_in": "Raman", "gruneisen_parameter": 1.4, "slope_cm-1_per_GPa": 1.1, "kinetic_energy_and_motion": "Al 75%, C 25%"}, {"frequency_cm-1": 153, "symmetry": "B2u", "allowed_in": "neither Raman nor infrared", "gruneisen_parameter": 1.7, "slope_cm-1_per_GPa": 1.6, "kinetic_energy_and_motion": "Y 74%"}, {"frequency_cm-1": 159, "symmetry": "E1u", "allowed_in": "infrared", "gruneisen_parameter": 1.6, "slope_cm-1_per_GPa": 1.6, "kinetic_energy_and_motion": "Y 54%, Al 34%"}, {"frequency_cm-1": 184, "symmetry": "B1g", "allowed_in": "neither Raman nor infrared", "gruneisen_parameter": 1.33, "slope_cm-1_per_GPa": 1.5, "kinetic_energy_and_motion": "Al 86%"}, {"frequency_cm-1": 221, "symmetry": "E2u", "allowed_in": "neither Raman nor infrared", "gruneisen_parameter": 1.16, "slope_cm-1_per_GPa": 1.5, "kinetic_energy_and_motion": "Al 62%, C 21%, Y 16%"}, {"frequency_cm-1": 229, "symmetry": "E1g", "allowed_in": "Raman", "gruneisen_parameter": 1.0, "slope_cm-1_per_GPa": 1.4, "kinetic_energy_and_motion": "Al 78%, C 22%"}, {"frequency_cm-1": 263, "symmetry": "E1u", "allowed_in": "infrared", "gruneisen_parameter": 0.87, "slope_cm-1_per_GPa": 1.4, "kinetic_energy_and_motion": "Al 71%, C 27%"}, {"frequency_cm-1": 269, "symmetry": "E2g", "allowed_in": "Raman", "gruneisen_parameter": 0.86, "slope_cm-1_per_GPa": 1.4, "kinetic_energy_and_motion": "Al 76%, C 24%"}, {"frequency_cm-1": 299, "symmetry": "A2u", "allowed_in": "infrared", "gruneisen_parameter": 1.52, "slope_cm-1_per_GPa": 2.7, "kinetic_energy_and_motion": "Y 55%, C 23%, Al 22%"}, {"frequency_cm-1": 326, "symmetry": "B1g", "allowed_in": "neither Raman nor infrared", "gruneisen_parameter": 1.26, "slope_cm-1_per_GPa": 2.5, "kinetic_energy_and_motion": "Al 80%, C 20%"}, {"frequency_cm-1": 383, "symmetry": "A1g", "allowed_in": "Raman", "gruneisen_parameter": 1.55, "slope_cm-1_per_GPa": 3.6, "kinetic_energy_and_motion": "Al 66%, C 34%"}, {"frequency_cm-1": 425, "symmetry": "B2u", "allowed_in": "neither Raman nor infrared", "gruneisen_parameter": 1.38, "slope_cm-1_per_GPa": 3.5, "kinetic_energy_and_motion": "Al 52%, Y 25%, C 23%"}, {"frequency_cm-1": 505, "symmetry": "A2u", "allowed_in": "infrared", "gruneisen_parameter": 1.04, "slope_cm-1_per_GPa": 3.1, "kinetic_energy_and_motion": "Al 62%, C 37%"}, {"frequency_cm-1": 525, "symmetry": "E1u", "allowed_in": "infrared", "gruneisen_parameter": 1.71, "slope_cm-1_per_GPa": 5.4, "kinetic_energy_and_motion": "C 72%, Al 27%; stretches Al–C"}, {"frequency_cm-1": 526, "symmetry": "E2u", "allowed_in": "neither Raman nor infrared", "gruneisen_parameter": 1.71, "slope_cm-1_per_GPa": 5.4, "kinetic_energy_and_motion": "C 72%, Al 27%; stretches Al–C"}, {"frequency_cm-1": 553, "symmetry": "E2g", "allowed_in": "Raman", "gruneisen_parameter": 1.65, "slope_cm-1_per_GPa": 5.5, "kinetic_energy_and_motion": "C 78%, Al 22%; stretches Al–C"}, {"frequency_cm-1": 553, "symmetry": "E1g", "allowed_in": "Raman", "gruneisen_parameter": 1.65, "slope_cm-1_per_GPa": 5.5, "kinetic_energy_and_motion": "C 78%, Al 22%; stretches Al–C"}, {"frequency_cm-1": 602, "symmetry": "B1g", "allowed_in": "neither Raman nor infrared", "gruneisen_parameter": 0.96, "slope_cm-1_per_GPa": 3.5, "kinetic_energy_and_motion": "C 83%, Al 17%"}, {"frequency_cm-1": 626, "symmetry": "A1g", "allowed_in": "Raman", "gruneisen_parameter": 0.99, "slope_cm-1_per_GPa": 3.7, "kinetic_energy_and_motion": "C 66%, Al 34%"}, {"frequency_cm-1": 626, "symmetry": "B2u", "allowed_in": "neither Raman nor infrared", "gruneisen_parameter": 0.98, "slope_cm-1_per_GPa": 3.7, "kinetic_energy_and_motion": "C 65%, Al 35%"}, {"frequency_cm-1": 719, "symmetry": "E1u", "allowed_in": "infrared", "gruneisen_parameter": 1.3, "slope_cm-1_per_GPa": 5.6, "kinetic_energy_and_motion": "C 72%, Al 28%; stretches Al–C"}, {"frequency_cm-1": 719, "symmetry": "E2g", "allowed_in": "Raman", "gruneisen_parameter": 1.3, "slope_cm-1_per_GPa": 5.6, "kinetic_energy_and_motion": "C 72%, Al 28%; stretches Al–C"}, {"frequency_cm-1": 792, "symmetry": "A2u", "allowed_in": "infrared", "gruneisen_parameter": 1.46, "slope_cm-1_per_GPa": 6.9, "kinetic_energy_and_motion": "C 88%; stretches Al–C"}, {"frequency_cm-1": 854, "symmetry": "B1g", "allowed_in": "neither Raman nor infrared", "gruneisen_parameter": 1.34, "slope_cm-1_per_GPa": 6.9, "kinetic_energy_and_motion": "C 82%, Al 18%; stretches Al–C"}], "bulk_modulus_GPa": 167, "percent_change_of_axes_for_1_percent_of_volume": {"a": 0.32, "c": 0.36}}, "ground_state": {"method": "r²SCAN", "program": "dft", "energy_above_hull_meV_per_atom": 0, "magnetic_order": "none"}, "notes_on_the_results": {"notes": ["The line at 28 cm⁻¹ would turn imaginary within the range of volume, so its slope holds only close to the relaxed crystal.", "Its harmonic spectrum, by frozen waves, has a mode of 101i cm⁻¹ at M, so the crystal may distort at 0 K, and all of this is for the undistorted structure."]}, "run_times": {"this_property": ["r²SCAN relaxation in a fixed cell, 5 runs (14 atoms, 363 k-points): from 5 s to 8 s (both of those: 2 steps) on 16 vCPUs (AMD EPYC), summing to 34 s.", "r²SCAN DFPT Γ-point phonons with their ground state, 4 runs (14 atoms): from 22 s (162 k-points) to 59 s (675 k-points) on 16 vCPUs (AMD EPYC), summing to 3.0 min.", "Together these used 57 vCPU-minutes."]}}